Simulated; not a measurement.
{"formula": "SrIn7Sn4", "space_group": "P-1", "property": "orbital make-up of the electronic states", "method": {"name": "r²SCAN, with Löwdin's projections of the states", "program": "our DFT code", "known_error": "In our tests on 61 crystals, our DFT code and VASP agreed within 0.05 eV on a centre and 1 point on a share nine times in ten, but another choice of orbitals often changes a share by 10 to 60% of itself, and typically moves a centre by 0.1 eV, or by 0.3 for an early metal's d and 0.7 for a metal's p."}, "notes": ["Our DFT code projects the states on free atoms' orbitals, made orthogonal by Löwdin's method, and our own script averages over energy, so counts and shares are approximate.", "A shell's centre is the mean energy of the middle 80% of its filled states, over all its element's atoms, and its marks are the means around their 10% and 90% points. Its count includes its share of the bonds, so a formally empty shell has one too.", "Energies are from the Fermi level, and states are counted down to −17 eV. A shell may have gaps between its marks, so its centre is a mean and needn't be a level. Weight in a distant band can pull a mark far out, and the centre too.", "Densities of states are of both spins, and are converged to about 5%, except beside narrow peaks and in dips. Those at the Fermi level are averaged over about 0.1 eV, so beside a steep edge they take in its tail.", "The rest of the states lies in shells that aren't named, such as most elements' outer s, or in no orbital, as between the atoms. Most metals' empty p shells aren't projected on, so their neighbours' counts and shares take in part of that weight.", "The empty d shell of Sr is projected on for the shares, and not for the counts.", "The d shell of Sr is wide enough to take in part of the neighbours' states, so its weight at the Fermi level can be too high.", "These states are calculated without spin–orbit coupling, which would split In 5p and Sn 5p.", "The remaining notes are on the crystal's structure and ground state.", "r²SCAN puts grey tin, the reference for Sn, about 0.1 eV per atom too far below white tin, the metal (against the real difference in Mehl et al., arXiv:2010.07168). So a metal's formation energy can be about 0.1 eV too high for each Sn atom, as our fit to measured intermetallics also finds, with a wide scatter. That changes its energy above the hull only where elemental Sn is a competing phase."], "caution": "The crystal's structure or ground state is in some doubt; see the notes after the results.", "values": {"filled_shells": {"In 5s": {"electrons_per_atom": 1.3, "centre_eV": -4.99, "lower_mark_eV": -8.7, "upper_mark_eV": -1.3}, "In 5p": {"electrons_per_atom": 1.8, "centre_eV": -3.41, "lower_mark_eV": -8.3, "upper_mark_eV": -0.6}, "Sn 5s": {"electrons_per_atom": 1.5, "centre_eV": -6.91, "lower_mark_eV": -9.5, "upper_mark_eV": -2.4}, "Sn 5p": {"electrons_per_atom": 2.6, "centre_eV": -2.78, "lower_mark_eV": -6.8, "upper_mark_eV": -0.6}}, "states_at_the_fermi_level_per_eV_per_atom": 0.36, "mean_states_per_eV_per_atom_in_ranges_from_the_fermi_level": {"−1.5 to 0 eV": 0.48, "−0.3 to 0 eV": 0.39, "0 to 0.3 eV": 0.36, "0 to 1.5 eV": 0.46}, "shares_at_the_fermi_level_percent": {"In 5p": 40, "Sn 5p": 28, "In 5s": 16, "Sr 4d": 6, "Sn 5s": 6, "the rest": 3}, "states_at_the_fermi_level_per_eV_per_atom_of_its_element": {"Sr 4d": 0.28, "In 5s": 0.1, "In 5p": 0.25, "Sn 5s": 0.067, "Sn 5p": 0.31}}, "structure": {"cell": {"a": 7.004, "b": 7.427, "c": 7.09, "alpha": 78.43, "beta": 73.27, "gamma": 77.33}, "sites": [["Sr", "1a", 0, 0, 0], ["In", "1c", 0, 0.5, 0], ["In", "2i", 0.1401, 0.154, 0.4608], ["In", "2i", 0.2561, 0.5778, 0.2547], ["In", "2i", 0.346, 0.2957, 0.6974], ["Sn", "2i", 0.2744, 0.7324, 0.6312], ["Sn", "2i", 0.4674, 0.1793, 0.0915]], "relaxed_in": "r²SCAN", "starting_structure": "a calculated one from the Alexandria database"}, "ground_state": {"method": "r²SCAN", "program": "our DFT code", "energy_above_hull_meV_per_atom": 64, "magnetic_order": "none"}, "notes_on_the_results": {"notes": ["Within 1.5 eV of the Fermi level the density of states, per eV and atom and averaged over about 0.1 eV, is highest (0.57) at −0.95 eV. Within 1.5 eV of the Fermi level it is lowest (0.34) at +0.05 eV.", "The remaining notes are on the crystal's structure and ground state.", "The crystal's relaxation moved far from the starting structure."]}, "run_times": {"this_property": ["Our DFT code, r²SCAN single point with density of states, 2 runs (12 atoms, 180 k-points, 900-point k-mesh for the density of states): 94 s to 1.7 min each on 16 vCPUs (AMD EPYC).", "Of these, the runs added for the analysis of the shells (methods run: r²SCAN) used 25 vCPU-minutes.", "Of these, the runs added for the analysis of the Fermi level (methods run: r²SCAN) used 27 vCPU-minutes.", "A calculation may also rest on runs that weren't added for it."]}}